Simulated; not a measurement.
{"formula": "La2YP3", "space_group": "I4/mmm", "property": "Bader charges", "method": {"name": "r²SCAN+rVV10, with Bader's analysis of the density", "program": "our DFT code", "known_error": "In our tests on over 100 crystals, our DFT code's and VASP's mean charges of an element differed by 0.01 e in the median, and by about 0.3 e at most, in perchlorates, where our DFT code's match a calculation with all the electrons."}, "notes": ["Sites are numbered by element in the order of the structure's list, and are given only where an element's atoms differ by 0.05 e or more.", "A Bader charge is not an oxidation state: in a salt it's usually smaller, and in an alloy it also counts how the atoms share the space.", "Our own script averages the atoms' charges, and gives any maximum of the density on a bond between two like atoms of a non-metal or metalloid to those atoms.", "Electrons between the atoms, as in an electride, count as an atom's unless the density has a maximum there."], "caution": "The crystal's structure or ground state is in some doubt; see the notes after the results.", "structure": {"cell": {"a": 4.201, "c": 17.76}, "sites": [["La", "4e", 0, 0, 0.3351], ["Y", "2a", 0, 0, 0], ["P", "2b", 0, 0, 0.5], ["P", "4e", 0, 0, 0.1623]], "relaxed_in": "r²SCAN+rVV10", "starting_structure": "a calculated one from the Alexandria database"}, "values": {"mean_charges_e": {"La": 1.7, "Y": 1.88, "P": -1.76}, "charges_of_unlike_sites_e": {"P1": -1.82, "P2": -1.73}, "mean_basin_volumes_Å3": {"La": 21.7, "Y": 16.2, "P": 32.4}}, "ground_state": {"method": "r²SCAN+rVV10", "program": "our DFT code", "energy_above_hull_meV_per_atom": 36, "magnetic_order": "none"}, "notes_on_the_results": {"notes": ["The remaining notes are on the crystal's structure and ground state.", "The ground state's bands, in r²SCAN+rVV10, touch or overlap only slightly, and that functional can close a real gap."]}, "run_times": {"this_property": ["Our DFT code, r²SCAN+rVV10 single point with Bader charges (6 atoms, 576 k-points): 27 s on 4 vCPUs (Intel Xeon)."]}}